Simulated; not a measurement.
{"formula": "Rb3WO3F3", "space_group": "R3", "property": "effective masses", "method": {"name": "r²SCAN without spin–orbit coupling or phonons, as the bare bands' conductivity masses, averaged over each edge's carriers at 300 K", "program": "The DFT code and BoltzTraP2 26.3.1"}, "notes": ["A carrier's mass is the harmonic mean over directions.", "The distance to the next band is the least at one k-point, among the states within 0.1 eV of the edge.", "A density-of-states mass gives the effective density of states at 300 K, and can lie under the conductivity mass where a band isn't parabolic.", "Spin–orbit coupling on its heavy atoms can change the masses markedly.", "Values are capped at 50 mₑ. A heavier mass is only rough, and the interpolation's noise can make it far too light.", "Coordinates of k are in the reciprocal axes of the conventional cell.", "The remaining notes are on the crystal's structure and ground state.", "In a wide-gap oxide of Ti, V, Nb, Ta, Mo or W, the gap in r²SCAN is typically 0 to 15% below the measured edge of absorption, by our tests."], "caution": "Some of these results are doubtful; see the notes after them.", "structure": {"cell": {"a": 6.483, "c": 15.691}, "sites": [["Rb", "3a", 0, 0, 0], ["Rb", "3a", 0, 0, 0.2422], ["Rb", "3a", 0, 0, 0.5022], ["W", "3a", 0, 0, 0.7527], ["O", "9b", 0.0588, 0.4666, 0.4693], ["F", "9b", 0.1397, 0.7283, 0.3265]], "relaxed_in": "r²SCAN", "starting_structure": "a calculated one from the Open Quantum Materials Database"}, "values": {"electron_mass_mₑ": 3.8, "electron_masses_by_direction_mₑ": {"in the ab plane": 3.0, "along c": 7.1}, "electron_density_of_states_mass_mₑ": 3.4, "effective_density_of_conduction_states_at_300_K_per_cm3": 1.6e+20, "conduction_bottom_at": "zone-boundary point k = (0, 0, 1.5)", "distance_to_the_next_conduction_band_eV": 0.32, "hole_mass_mₑ": "over 50", "hole_masses_by_direction_mₑ": {"in the ab plane": "over 50", "along c": "over 50"}, "hole_density_of_states_mass_mₑ": 34, "effective_density_of_valence_states_at_300_K_per_cm3": 4.9e+21, "valence_top_at": "Γ", "distance_to_the_next_valence_band_eV": 0.18}, "ground_state": {"method": "r²SCAN", "program": "dft", "energy_above_hull_meV_per_atom": 0, "magnetic_order": "none"}, "notes_on_the_results": {"notes": ["The valence band comes within 0.02 eV of its top at the zone-boundary point k = (0, 0, 1.5) too.", "Holes, whose edge lies at Γ: 110 mₑ in the ab plane and 400 along c, with a harmonic mean of 140. Their band comes within 0.02 eV of that edge at the zone-boundary point k = (0, 0, 1.5), where the gap counts as direct. Their density-of-states mass, with all bands and valleys, is 33.9 mₑ. At the edge's own wavevector, the next band lies 0.18 eV lower. Among the states within 0.1 eV of the edge, that vertical distance is no smaller."], "on_the_method": {"known_error": "We have no test on bands as narrow as its electrons' and holes', whose masses depend strongly on the functional, and whose real carriers often hop as small polarons."}}, "run_times": {"this_property": ["r²SCAN single point with band energies, 2 runs (10 atoms, 4×4×4 k-mesh): 20 s (bands at 60 k-points) and 25 s (bands at 85 k-points) on 4 vCPUs (Intel Xeon).", "r²SCAN single point with band energies, 2 runs (10 atoms, 4×4×4 k-mesh, bands at 320 k-points): 19 to 26 s each on 16 vCPUs (Intel Xeon).", "BoltzTraP2, band interpolation and Boltzmann transport (10 atoms, 6 bands, 113 irreducible k-points): 4 s on 4 vCPUs (AMD EPYC).", "Together these used 15 vCPU-minutes."]}}